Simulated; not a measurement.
{"formula": "LaPd2Al2", "space_group": "P4/nmm", "property": "orbital make-up of the electronic states", "method": {"name": "r²SCAN, with Löwdin's projections of the states", "program": "our DFT code", "known_error": "In our tests on 61 crystals, our DFT code and VASP agreed within 0.05 eV on a centre and 1 point on a share nine times in ten, but another choice of orbitals often changes a share by 10 to 60% of itself, and typically moves a centre by 0.1 eV, or by 0.3 for an early metal's d and 0.7 for a metal's p."}, "notes": ["Our DFT code projects the states on free atoms' orbitals, made orthogonal by Löwdin's method, and our own script averages over energy, so counts and shares are approximate.", "A shell's centre is the mean energy of the middle 80% of its filled states, over all its element's atoms, and its marks are the means around their 10% and 90% points. Its count includes its share of the bonds, so a formally empty shell has one too.", "Energies are from the Fermi level, and states are counted down to −12 eV, or −17 for La 5d and Al 3p. A shell may have gaps between its marks, so its centre is a mean and needn't be a level. Weight in a distant band can pull a mark far out, and the centre too.", "Densities of states are of both spins, and are converged to about 5%, except beside narrow peaks and in dips. Those at the Fermi level are averaged over about 0.1 eV, so beside a steep edge they take in its tail.", "The rest of the states lies in shells that aren't named, such as most elements' outer s, or in no orbital, as between the atoms. Most metals' empty p shells aren't projected on, so their neighbours' counts and shares take in part of that weight.", "The d shell of La is wide enough to take in part of the neighbours' states, so its weight in the filled states and at the Fermi level can be too high.", "The f shell of La is empty in the free atom, so its count is mixed in from other states, and its weight in the filled states and at the Fermi level depends much on the projection."], "values": {"filled_shells": {"La 5d": {"electrons_per_atom": 2.1, "centre_eV": -2.32, "lower_mark_eV": -5.9, "upper_mark_eV": -0.2}, "La 4f": {"electrons_per_atom": 0.1, "centre_eV": -1.94, "lower_mark_eV": -4.7, "upper_mark_eV": -0.2}, "Pd 4d": {"electrons_per_atom": 9.3, "centre_eV": -3.64, "lower_mark_eV": -4.8, "upper_mark_eV": -2.5}, "Al 3p": {"electrons_per_atom": 2.0, "centre_eV": -2.62, "lower_mark_eV": -5.5, "upper_mark_eV": -0.3}}, "states_at_the_fermi_level_per_eV_per_atom": 0.71, "mean_states_per_eV_per_atom_in_ranges_from_the_fermi_level": {"−1.5 to 0 eV": 0.5, "−0.3 to 0 eV": 0.67, "0 to 0.3 eV": 0.68, "0 to 1.5 eV": 0.51}, "shares_at_the_fermi_level_percent": {"Al 3p": 44, "La 5d": 30, "Pd 4d": 13, "La 4f": 3, "the rest": 11}, "states_at_the_fermi_level_per_eV_per_atom_of_its_element": {"La 5d": 1.06, "La 4f": 0.09, "Pd 4d": 0.23, "Al 3p": 0.78}}, "structure": {"origin_choice": 2, "cell": {"a": 4.424, "c": 10.079}, "sites": [["La", "2c", 0.25, 0.25, 0.2478], ["Pd", "2a", 0.75, 0.25, 0], ["Pd", "2c", 0.25, 0.25, 0.6295], ["Al", "2b", 0.75, 0.25, 0.5], ["Al", "2c", 0.25, 0.25, 0.8795]], "relaxed_in": "r²SCAN", "starting_structure": "a calculated one from the Materials Project"}, "ground_state": {"method": "r²SCAN", "program": "our DFT code", "energy_above_hull_meV_per_atom": 0, "magnetic_order": "none"}, "notes_on_the_results": {"notes": ["Within 1.5 eV of the Fermi level the density of states, per eV and atom and averaged over about 0.1 eV, is highest (0.71) at the Fermi level. It stays above half of that from −1.13 to +1.28 eV. Within 1.5 eV of the Fermi level it is lowest (0.29) at the lower end of that range."]}, "run_times": {"this_property": ["Our DFT code, r²SCAN single point with density of states (10 atoms, 256 k-points, 1,575-point k-mesh for the density of states): 22 s on 16 vCPUs (AMD EPYC)."]}}